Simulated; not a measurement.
{"material": "Ni₃Sn₄ with Zn on 4 of 9 Ni sites and Pb on 2 of 12 Sn sites", "family": "alloyed compounds of solder joints and wire bonds", "design": {"compound": "Ni3Sn4", "pad_additive": "Zn", "pad_percent": 40, "solder_additive": "Pb", "solder_percent": 20}, "formula": "Ni5Zn4Sn10Pb2", "started_from": "a measured structure of the plain compound (Jeitschko and Jaberg, Acta Crystallographica B 38, 598, 1982; Crystallography Open Database 2106093)", "space_group_of_that_start": "C2/m", "method": "r²SCAN, at 0 K, with the cell and atoms relaxed and without spin–orbit coupling", "check_against_measurements": {"summary": "For plain compounds the change of volume passed its check against diffraction, where differences between two missed by 1.6 percentage points (root mean square, 106 crystals), or 2.1 for those of Fe and Co (19). So did an additive's effect on it in alloys without Fe or Co, missing by 0.8 in 10 series. The heat was compared with calorimetry on 52 crystals, and on 11 additions, whose effects it missed by 3.7 kJ for each mole of atoms, against a bar of 2.5, and the energy above rivals is unchecked.", "properties": {"change of volume": {"bar": "missed, with an error in an additive's effect of 1.01 percentage points in alloys with Fe or Co, the only ones that missed, against a bar of 1 and 1.7 for predicting no change", "least_change_taken_as_resolved": "2.2 percentage points"}, "heat of reaction": {"bar": "missed, with an error in a change of 11 kJ for each mole of atoms, against a bar of 8 and 27 for predicting no change", "least_change_taken_as_resolved": "11.1 kJ/mol of atoms"}}}, "warnings": "The compound is in the lowest of the ordered structures that were tried, which isn't always the one that is known, and it may form only when hot or under pressure. Most measured compounds of Cu, Ni, Fe and Co give out more heat than is calculated, so a positive heat needn't mean that one doesn't form. The rivals are the elements and a list of binary compounds, calculated in the same way, with no solid solutions or ternary compounds. Phonons aren't tested.", "volume_change_on_forming_from_the_solid_elements_percent": -6.24, "heat_of_formation_kJ_per_mole_of_atoms": -6.44, "energy_above_its_rivals_kJ_per_mole_of_atoms": 8.42, "rivals_lowest_mixture_by_shares_of_the_atoms": {"Sn": 0.205, "Pb": 0.095, "Ni2Zn11": 0.225, "Ni3Sn4": 0.475}, "largest_move_of_an_atom_on_relaxing_angstrom": 0.28, "largest_strain_of_the_cells_shape_percent": 3.6, "passes_the_test_of_stability": false, "test_of_stability": "On relaxing, no atom moves by over 0.6 Å and the cell's shape strains by at most 12%. The crystal also lies at most 5 kJ for each mole of atoms above its rivals, or, if the compound without additives already lies above its own rivals, at most 5 kJ more than that.", "volume_cubic_angstrom_per_atom": 20.013, "density_g_per_cm3": 8.52, "structure_before_relaxing": {"cell_angstrom": [[6.8515, 0.0, 0.0], [1.6841, 7.2913, 0.0], [2.582, 1.8604, 8.3509]], "symbols": ["Ni", "Ni", "Zn", "Sn", "Pb", "Sn", "Sn", "Ni", "Zn", "Zn", "Sn", "Sn", "Sn", "Sn", "Ni", "Zn", "Ni", "Pb", "Sn", "Sn", "Sn"], "fractional_positions": [[0.66667, 0.83333, 0.66667], [0.65677, 0.50633, 0.56427], [0.0099, 0.827, 0.1024], [0.29693, 0.39077, 0.76563], [0.36973, 0.94257, 0.90103], [0.63767, 0.17593, 0.46687], [0.029, 0.1574, 0.1998], [0.33333, 0.16667, 0.33333], [0.32343, 0.83967, 0.23093], [0.67657, 0.16033, 0.76907], [0.9636, 0.7241, 0.4323], [0.0364, 0.2759, 0.5677], [0.30433, 0.50927, 0.13353], [0.69567, 0.49073, 0.86647], [0.0, 0.5, 0.0], [0.9901, 0.173, 0.8976], [0.34323, 0.49367, 0.43573], [0.63027, 0.05743, 0.09897], [0.70307, 0.60923, 0.23437], [0.971, 0.8426, 0.8002], [0.36233, 0.82407, 0.53313]]}, "structure_after_relaxing": {"cell_angstrom": [[6.954, -0.021, -0.1634], [1.689, 7.1497, -0.1277], [2.4137, 1.7207, 8.369]], "symbols": ["Ni", "Ni", "Zn", "Sn", "Pb", "Sn", "Sn", "Ni", "Zn", "Zn", "Sn", "Sn", "Sn", "Sn", "Ni", "Zn", "Ni", "Pb", "Sn", "Sn", "Sn"], "fractional_positions": [[0.68538, 0.857, 0.65824], [0.65463, 0.49559, 0.57207], [0.01121, 0.80255, 0.1014], [0.29932, 0.41395, 0.75223], [0.38186, 0.94833, 0.88918], [0.61702, 0.17882, 0.45566], [0.0067, 0.18076, 0.21397], [0.31462, 0.143, 0.34176], [0.29121, 0.83433, 0.2505], [0.70879, 0.16567, 0.7495], [0.94613, 0.70847, 0.45063], [0.05387, 0.29153, 0.54937], [0.31549, 0.4702, 0.13599], [0.68451, 0.5298, 0.86401], [0.0, 0.5, 0.0], [0.98879, 0.19745, 0.8986], [0.34537, 0.50441, 0.42793], [0.61814, 0.05167, 0.11082], [0.70068, 0.58605, 0.24777], [0.9933, 0.81924, 0.78603], [0.38298, 0.82118, 0.54434]]}, "additives_sites": "One ordered arrangement, the lowest that the learned potential PET-MAD found on relaxing candidates. It also gave the starting volume.", "run_times": ["search of arrangements with the learned potential PET-MAD (21 atoms): 89 s on 16 vCPUs (AMD EPYC).", "r²SCAN relaxation of the cell, 2 runs (21 atoms): 988 to 1,097 s each on 16 vCPUs (AMD EPYC, Intel Xeon).", "r²SCAN bands in the DFT code (21 atoms): 113 s on 16 vCPUs (Intel Xeon)."]}